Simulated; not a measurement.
{"formula": "Co3O5F", "space_group": "Pmn2_1", "property": "electric field gradients and quadrupole couplings", "method": {"name": "r²SCAN+U (U = 2.3 eV on Co)", "program": "dft", "known_error": "In our tests on 74 crystals, none a known magnet or with a U, 83 quadrupole couplings lay typically 10% from the measured ones, but small ones can be far off, and in four salts with nearly degenerate d orbitals Fe's Mössbauer splittings were mostly 1.6 to 3 times too large."}, "notes": ["The gradients are for atoms at rest. Vzz is the tensor's principal value of largest size. A coupling is the size of eQVzz/h, for the isotope's tabulated quadrupole moment Q (Stone, IAEA, INDC(NDS)-0833, 2021). A site's number counts its element's sites in the structure's order.", "The gradients are those of the magnetic state, whose order, uneven filling of the orbitals or slight distortion can give a site a gradient or an asymmetry that the structure's symmetry forbids. Where it makes a site's atoms differ, the largest is given. An NQR line leaves out the hyperfine field of that order, which would split it.", "The remaining notes are on the crystal's structure and ground state.", "r²SCAN+U can choose the wrong magnetic order, or give one to a crystal that really has none."], "caution": "Some of these results are doubtful; see the notes after them.", "values": {"sites": {"Co1": {"Vzz_1e21_V_per_m2": -6.07, "asymmetry": 0.07, "Vzz_axis": "towards a neighbouring O", "isotope": "59Co", "quadrupole_coupling_size_MHz": 61.6, "highest_NQR_line_MHz": 13.2}, "Co2": {"Vzz_1e21_V_per_m2": 8.31, "asymmetry": 0.41, "Vzz_axis": "along its bonds to F and O", "isotope": "59Co", "quadrupole_coupling_size_MHz": 84.4, "highest_NQR_line_MHz": 17.8}, "Co3": {"Vzz_1e21_V_per_m2": -8.22, "asymmetry": 0.15, "Vzz_axis": "along a", "isotope": "59Co", "quadrupole_coupling_size_MHz": 83.4, "highest_NQR_line_MHz": 17.8}, "O1": {"Vzz_1e21_V_per_m2": -5.87, "asymmetry": 0.35, "isotope": "17O", "quadrupole_coupling_size_MHz": 3.63, "highest_NQR_line_MHz": 1.06}, "O2": {"Vzz_1e21_V_per_m2": 5.55, "asymmetry": 0.93, "isotope": "17O", "quadrupole_coupling_size_MHz": 3.43, "highest_NQR_line_MHz": 0.919}, "O3": {"Vzz_1e21_V_per_m2": -11.4, "asymmetry": 0.37, "isotope": "17O", "quadrupole_coupling_size_MHz": 7.07, "highest_NQR_line_MHz": 2.07}, "O4": {"Vzz_1e21_V_per_m2": -6.69, "asymmetry": 0.63, "isotope": "17O", "quadrupole_coupling_size_MHz": 4.14, "highest_NQR_line_MHz": 1.16}, "O5": {"Vzz_1e21_V_per_m2": -10.3, "asymmetry": 0.06, "isotope": "17O", "quadrupole_coupling_size_MHz": 6.39, "highest_NQR_line_MHz": 1.92}, "F": {"Vzz_1e21_V_per_m2": -14.0, "asymmetry": 0.45}}}, "structure": {"cell": {"a": 2.844, "b": 4.403, "c": 12.583}, "sites": [["Co", "2a", 0, 0.2243, 0], ["Co", "2a", 0, 0.2274, 0.3216], ["Co", "2a", 0, 0.2688, 0.6605], ["O", "2a", 0, 0.5635, 0.0867], ["O", "2a", 0, 0.5972, 0.7491], ["O", "2a", 0, 0.8944, 0.2351], ["O", "2a", 0, 0.918, 0.9015], ["O", "2a", 0, 0.9379, 0.572], ["F", "2a", 0, 0.584, 0.4205]], "relaxed_in": "r²SCAN+U (U = 2.3 eV on Co)", "starting_structure": "a calculated one from the Materials Project"}, "ground_state": {"method": "r²SCAN+U", "program": "dft", "energy_above_hull_meV_per_atom": 170, "magnetic_order": "ferromagnetic"}, "notes_on_the_results": {"notes": ["By Löwdin's projections, Co1's d orbitals hold 7.16 electrons, and dxy + dx²−y² − (dxz + dyz)/2 − dz² is −0.02, with z along the axis of Vzz; Co2's d orbitals hold 7.17 electrons, and dxy + dx²−y² − (dxz + dyz)/2 − dz² is +0.12, with z along the axis of Vzz; Co3's d orbitals hold 7.12 electrons, and dxy + dx²−y² − (dxz + dyz)/2 − dz² is −0.19, with z along the axis of Vzz. These counts move charge from anions to cations, so they compare only between sites with like neighbours, and to about 0.03 electron. A positive imbalance makes Vzz more positive, but uneven p orbitals, which aren't counted, often outweigh it.", "At O1, O2, O3, O4, O5 and F, a coarser mesh of k-points may change the gradient by up to a quarter, or by 0.04 × 10²¹ V/m² where it is small.", "Where the asymmetry is near 1, Vzz's sign and axis say little.", "The remaining notes are on the crystal's structure and ground state.", "The electrons with a U may settle in several states, and this is the lowest that a search found in this cell.", "The crystal comes out as a metal with its U, which suits insulators: a U favours moments, and an order of charges or orbitals that would open a gap can be missed."]}, "run_times": {"this_property": ["r²SCAN+U single point with electric field gradients, 2 runs (18 atoms, spin-polarised): 2.3 min (546 k-points) and 3.6 min (1,224 k-points) on 16 vCPUs (AMD EPYC).", "r²SCAN+U single point (18 atoms, 546 k-points, spin-polarised): 1.9 min on 16 vCPUs (AMD EPYC).", "Together these used 2.1 vCPU-hours."]}}